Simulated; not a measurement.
{"formula": "Y6Fe2Bi", "space_group": "Immm", "property": "magnetic ground state among collinear orders", "method": {"name": "r²SCAN", "program": "dft", "known_error": "On metals of V to Ni other than oxides and halides in our tests, it told rightly whether a magnet has a net moment or is an antiferromagnet in 82 of 96, made strong magnets' net moments 14% too large on average, and gave moments to 13 of 22 that have no magnetic order. Its competing phases and elements may have used any of our builds. Put on one zero, their energies agreed within 0.13 meV per atom in nine of ten, but about one magnetic run in fifty ended in another state."}, "notes": ["The moments are spins alone, and a site's is that within a sphere whose radius is about 0.4 of its atom's shortest bond.", "A label such as Y1 counts that element's sites, in the structure's order.", "The values with spin–orbit coupling rest on a further run, with no atom moved and the spins started along c. All the others leave it out.", "Moments that are too large can reverse the polarisation's sign, as they do in iron.", "r²SCAN puts the magnetic metals Cr, Fe and Co too low in energy beside many of their compounds, so one that has been made can seem unstable, most of all where that element is among its competing phases.", "In our tests r²SCAN made most magnetic metals' net moments too large, a few by over half. A weak moment can be several times too large, and even a large one may not be real."], "caution": "Some of these results are doubtful; see the notes after them.", "structure": {"cell": {"a": 9.709, "b": 9.829, "c": 10.206}, "sites": [["Y", "8l", 0, 0.2828, 0.2297], ["Y", "8m", 0.1991, 0, 0.1857], ["Y", "8n", 0.2855, 0.315, 0], ["Fe", "4g", 0, 0.1135, 0], ["Fe", "4i", 0, 0, 0.3919], ["Bi", "2b", 0, 0.5, 0.5], ["Bi", "2d", 0.5, 0, 0.5]], "relaxed_in": "r²SCAN", "starting_structure": "a calculated one from the Alexandria database"}, "values": {"magnetic_order": "ferromagnetic", "kind_of_order_is_decided_in_this_method": true, "net_moment_μB_per_formula_unit": 1.87, "magnetisation_T": 0.089, "site_moments_μB": {"Y1": -0.17, "Y2": -0.21, "Y3": -0.21, "Fe1": 2.4, "Fe2": 2.26}, "spin_polarisation_at_fermi_level_percent": -10, "with_spin_orbit": {"sizes_of_spin_moments_μB": {"Y": 0.19, "Fe": {"from": 2.26, "to": 2.4}}, "net_spin_moment_μB_per_formula_unit": 1.9}, "without_it_on_the_same_k_points": {"sizes_of_spin_moments_μB": {"Y": 0.19, "Fe": {"from": 2.26, "to": 2.4}}, "net_spin_moment_μB_per_formula_unit": 1.9}, "list_of_orders": [{"order": "parallel spins", "energy_meV_per_magnetic_atom": 0}, {"order": "spins opposed in none of the Fe2–Fe2 pairs at 2.21 Å, none of the Fe1–Fe2 pairs at 4.15 Å and half at 6.26 Å", "energy_meV_per_magnetic_atom": 11.8}, {"order": "spins opposed in none of the Fe2–Fe2 pairs at 2.21 Å, none of the Fe1–Fe2 pairs at 4.15 Å and all at 6.26 Å", "energy_meV_per_magnetic_atom": 26}, {"order": "spins opposed in all of the Fe2–Fe2 pairs at 2.21 Å, none of the Fe1–Fe2 pairs at 4.15 Å and half at 6.26 Å", "energy_meV_per_magnetic_atom": 117}]}, "ground_state": {"method": "r²SCAN", "program": "dft", "energy_above_hull_meV_per_atom": 88}, "notes_on_the_results": {"notes": ["By their coarse meshes of k-points, the list's energies can be several meV off.", "The polarisation is averaged over about 0.1 eV, and is negative since it favours the minority spin.", "This is the lowest state found from 22 collinear starts. The list's distances and energies, per Fe, are from rougher runs with fewer k-points, on the structure relaxed from parallel spins. With the two compared states relaxed and with the full k-points, the best other state lies 8.0 meV per Fe higher. The list leaves out further states, from +33 up."]}}